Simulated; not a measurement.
{"formula": "Pt5Ga3", "space_group": "Cmmm", "property": "core-level shift in X-ray photoemission", "of": {"line": "Ga 2p", "reference": "gallium, in space group 64"}, "method": {"name": "r²SCAN without spin–orbit coupling, with a core electron lifted to the Fermi level on one atom in a supercell of 32 atoms, and the valence electrons relaxed (ΔSCF). Our own script subtracts the reference crystal's result", "program": "VASP 6.6.1", "known_error": "In our tests on 43 lines of metals it missed the measured shifts by 0.3 eV on average, and Pd's and Pt's in intermetallics were about 0.6 too high."}, "notes": ["The sites of Ga are numbered as the structure lists them, and a value without a site is the mean over its atoms.", "A positive shift is a higher binding energy than the reference's. The initial-state part is from the level's depth in the ground state, and the screening part is positive where the hole is screened less well than in the reference. Satellites, vibrations and surfaces are left out.", "The level's depth is from the crystal's own cell, and the screening part from two runs of the supercell with the same settings, with the hole and without. There the hole's atom is a species of its own, and the others may have softer PAW files.", "The reference was calculated at its measured structure."], "structure": {"cell": {"a": 7.49, "b": 8.03, "c": 3.956}, "sites": [["Pt", "2a", 0, 0, 0], ["Pt", "4e", 0.25, 0.25, 0], ["Pt", "4h", 0.2933, 0, 0.5], ["Ga", "2b", 0.5, 0, 0], ["Ga", "4j", 0, 0.2136, 0.5]], "relaxed_in": "r²SCAN", "starting_structure": "a measured one from the Crystallography Open Database"}, "values": {"binding_energy_from_the_fermi_level_eV": 1117.07, "binding_energy_shift_eV": 0.67, "initial_state_part_eV": 0.31, "screening_part_eV": 0.36, "binding_energy_from_the_fermi_level_by_site_eV": {"Ga1": 1116.95, "Ga2": 1117.13}, "binding_energy_shift_by_site_eV": {"Ga1": 0.55, "Ga2": 0.73}, "initial_state_part_by_site_eV": {"Ga1": 0.23, "Ga2": 0.36}, "screening_part_by_site_eV": {"Ga1": 0.33, "Ga2": 0.37}, "counted_from": "the Fermi level", "reference_counted_from": "the Fermi level"}, "ground_state": {"method": "r²SCAN", "program": "our DFT code", "energy_above_hull_meV_per_atom": 23, "magnetic_order": "none"}, "notes_on_the_results": {"notes": ["The remaining notes are on the crystal's structure and ground state.", "An estimate puts this formula's other structure higher. It rests on a stored DFT result in VASP's r²SCAN, shifted by a fit to the scale of our DFT code's r²SCAN. Only the shift depends on a structure that a learned potential relaxed."]}, "run_times": {"this_property": ["VASP, r²SCAN ground state with its core levels, 2 runs: 2.0 min (4 atoms, 2,700 k-points) and 3.0 min (8 atoms, 792 k-points) on 16 vCPUs.", "VASP, r²SCAN ΔSCF core-level binding energy from a ground state and a core-hole run, 3 runs (32 atoms): from 2.7 min (36 k-points) to 4.7 min (72 k-points) on 16 vCPUs, summing to 11 min.", "Together these used 4.3 vCPU-hours.", "Its runs, timed or not, include those on its reference."]}}